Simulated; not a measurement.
{"formula": "CoMn2Fe3(PO4)6", "space_group": "P1", "property": "orbital make-up of the electronic states", "method": {"name": "r²SCAN+U (U = 2.3 eV on Co, 1.7 eV on Mn and 2.5 eV on Fe), with Löwdin's projections of the states", "program": "our DFT code", "known_error": "In our tests on eleven compounds of Cr to Ni, VASP's U, which acts on other orbitals than our DFT code's, gave the d states 1 to 9 points more of the valence edge, in one made the lowest empty state another band's, and moved the d states' centre up by up to 0.4 eV and the anion's p down by up to 0.6 in the five where those were compared, while another choice of orbitals often changes a share by 10 to 60% of itself."}, "notes": ["Our DFT code projects the states on free atoms' orbitals, made orthogonal by Löwdin's method, and our own script averages over energy, so counts and shares are approximate.", "A shell's centre is the mean energy of the middle 80% of its filled states, over all its element's atoms, and its marks are the means around their 10% and 90% points. Its count includes its share of the bonds, so a formally empty shell has one too.", "What a shell has below the lowest energy that is counted, as in the 2s bands of N, O and F, is left out, so its count can be short.", "Energies are from the valence-band top, and states are counted down to −12 eV. A shell may have gaps between its marks, so its centre is a mean and needn't be a level. Weight in a distant band can pull a mark far out, and the centre too.", "The U lowers the filled states of the shell that it acts on and raises the empty ones, so these figures depend on its size.", "The shares of the highest filled and the lowest empty state are means over any states that are degenerate with them. Those within 0.3 eV can differ, since a flatter band nearby can outweigh that state.", "The rest of the states lies in shells that aren't named, such as most elements' outer s, or in no orbital, as between the atoms. Most metals' empty p shells aren't projected on, so their neighbours' counts and shares take in part of that weight.", "The remaining notes are on the crystal's structure and ground state.", "In our tests on oxides, the gap in r²SCAN with a U missed measured ones by 0.5 eV on average, and was about as often too wide as too narrow.", "r²SCAN+U can choose the wrong magnetic order, or give one to a crystal that really has none.", "With a U, an order of the d orbitals can distort a crystal far more than it really does."], "caution": "The crystal's structure or ground state is in some doubt; see the notes after the results.", "structure": {"cell": {"a": 8.203, "b": 8.235, "c": 8.558, "alpha": 93.29, "beta": 117.72, "gamma": 117.09}, "sites": [["Co", "1a", 0, 0, 0], ["Mn", "1a", 0.6972, 0.6376, 0.3393], ["Mn", "1a", 0.7005, 0.1385, 0.8406], ["Fe", "1a", 0.399, 0.2781, 0.6806], ["Fe", "1a", 0.4002, 0.7805, 0.181], ["Fe", "1a", 0.9968, 0.497, 0.5004], ["P", "1a", 0.1747, 0.3849, 0.8757], ["P", "1a", 0.2201, 0.8945, 0.8044], ["P", "1a", 0.4878, 0.1981, 0.375], ["P", "1a", 0.4951, 0.6854, 0.5906], ["P", "1a", 0.9034, 0.5933, 0.0907], ["P", "1a", 0.9109, 0.0777, 0.3054], ["O", "1a", 0.0294, 0.7432, 0.6083], ["O", "1a", 0.0537, 0.4568, 0.7346], ["O", "1a", 0.1211, 0.9768, 0.8706], ["O", "1a", 0.1235, 0.0973, 0.4462], ["O", "1a", 0.1297, 0.6335, 0.1638], ["O", "1a", 0.2661, 0.2996, 0.8046], ["O", "1a", 0.2694, 0.6451, 0.5209], ["O", "1a", 0.2758, 0.1803, 0.2355], ["O", "1a", 0.3373, 0.8211, 0.9455], ["O", "1a", 0.3682, 0.5375, 0.0709], ["O", "1a", 0.4026, 0.0521, 0.7825], ["O", "1a", 0.5032, 0.0362, 0.3053], ["O", "1a", 0.5239, 0.5301, 0.6608], ["O", "1a", 0.5352, 0.2033, 0.5724], ["O", "1a", 0.5384, 0.6945, 0.4304], ["O", "1a", 0.6655, 0.889, 0.7487], ["O", "1a", 0.6713, 0.4029, 0.4005], ["O", "1a", 0.7271, 0.8747, 0.2809], ["O", "1a", 0.7341, 0.389, 0.9317], ["O", "1a", 0.8571, 0.5818, 0.2492], ["O", "1a", 0.8652, 0.0688, 0.1074], ["O", "1a", 0.8732, 0.7468, 0.0186], ["O", "1a", 0.8979, 0.2427, 0.3718], ["O", "1a", 0.9971, 0.2299, 0.9037]], "relaxed_in": "r²SCAN+U (U = 2.3 eV on Co, 1.7 eV on Mn and 2.5 eV on Fe)", "starting_structure": "a calculated one from the Materials Project"}, "values": {"filled_shells": {"Co 3d": {"electrons_per_atom": 6.7, "centre_eV": -4.79, "lower_mark_eV": -7.5, "upper_mark_eV": -1.2}, "Mn 3d": {"electrons_per_atom": 4.9, "centre_eV": -3.78, "lower_mark_eV": -6.2, "upper_mark_eV": -1.4}, "Fe 3d": {"electrons_per_atom": 5.6, "centre_eV": -5.71, "lower_mark_eV": -7.8, "upper_mark_eV": -1.8}, "P 3p": {"electrons_per_atom": 1.0, "centre_eV": -5.28, "lower_mark_eV": -7.3, "upper_mark_eV": -2.4}, "O 2p": {"electrons_per_atom": 5.1, "centre_eV": -3.1, "lower_mark_eV": -7.1, "upper_mark_eV": -0.6}}, "shares_within_0.3_eV_of_the_valence_band_top_percent": {"O 2p": 89, "Fe 3d": 4, "Mn 3d": 3, "Co 3d": 2, "the rest": 2}, "shares_within_0.3_eV_of_the_conduction_band_bottom_percent": {"Mn 3d": 49, "O 2p": 41, "Fe 3d": 1, "Co 3d": 1, "P 3p": 1, "the rest": 7}, "shares_of_the_highest_filled_state_percent": {"O 2p": 83, "Fe 3d": 7, "Mn 3d": 7, "Co 3d": 1, "the rest": 2}, "shares_of_the_lowest_empty_state_percent": {"Mn 3d": 52, "O 2p": 38, "P 3p": 1, "Fe 3d": 1, "the rest": 8}, "other_spins_edge_below_the_valence_band_top_eV": 0.01, "other_spins_edge_above_the_conduction_band_bottom_eV": 0.04, "top_and_bottom_have_opposite_spins": true}, "ground_state": {"method": "r²SCAN+U", "program": "our DFT code", "energy_above_hull_meV_per_atom": 60, "magnetic_order": "ferrimagnetic", "kind_of_order_is_decided_in_this_method": false}, "notes_on_the_results": {"notes": ["The remaining notes are on the crystal's structure and ground state.", "The crystal's relaxation began in space group R3 with 36 atoms in the primitive cell, and didn't keep that symmetry.", "The electrons with a U may settle in several states, and this is the lowest that a search found in this cell."]}, "run_times": {"this_property": ["Our DFT code, r²SCAN+U single point with density of states (72 atoms, 48 k-points, 256-point k-mesh for the density of states, spin-polarised): 30 min on 16 vCPUs (AMD EPYC)."]}}